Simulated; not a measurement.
{"formula": "Ca6Sn2NCl", "space_group": "Fm-3m", "property": "Bader charges", "method": {"name": "r²SCAN+rVV10, with Bader's analysis of the density", "program": "our DFT code", "known_error": "In our tests on over 100 crystals, our DFT code's and VASP's mean charges of an element differed by 0.01 e in the median, and by about 0.3 e at most, in perchlorates, where our DFT code's match a calculation with all the electrons."}, "notes": ["A Bader charge is not an oxidation state: in a salt it's usually smaller, and in an alloy it also counts how the atoms share the space.", "Our own script averages the atoms' charges, and gives any maximum of the density on a bond between two like atoms of a non-metal or metalloid to those atoms.", "The values leave out spin–orbit coupling.", "The remaining notes are on the crystal's structure and ground state.", "The ground state's two gaps alone don't show whether spin–orbit coupling has inverted the bands.", "With spin–orbit coupling a gap in r²SCAN+rVV10 is usually too narrow, unless the bands are inverted, so it needn't be nearer the real one than the gap without."], "caution": "The crystal's structure or ground state is in some doubt; see the notes after the results.", "values": {"mean_charges_e": {"Ca": 1.35, "Sn": -2.53, "N": -2.04, "Cl": -0.99}, "mean_basin_volumes_Å3": {"Ca": 15.2, "Sn": 60.7, "N": 18.3, "Cl": 25.8}}, "structure": {"cell": {"a": 10.089}, "sites": [["Ca", "24e", 0.2319, 0, 0], ["Sn", "8c", 0.25, 0.25, 0.25], ["N", "4a", 0, 0, 0], ["Cl", "4b", 0.5, 0.5, 0.5]], "relaxed_in": "r²SCAN+rVV10", "starting_structure": "a calculated one from the Alexandria database"}, "ground_state": {"method": "r²SCAN+rVV10", "program": "our DFT code", "energy_above_hull_meV_per_atom": 7, "magnetic_order": "none"}, "notes_on_the_results": {"notes": ["The remaining notes are on the crystal's structure and ground state.", "In r²SCAN+rVV10, a gap as narrow as this crystal's is often half the real one, or less."]}, "run_times": {"this_property": ["Our DFT code, r²SCAN+rVV10 single point with Bader charges (10 atoms, 6×6×6 k-mesh): 28 s on 4 vCPUs (Intel Xeon)."]}}